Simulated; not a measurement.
{"formula": "Ba2Rh4BiSb3", "space_group": "P-4m2", "property": "orbital make-up of the electronic states", "method": {"name": "r²SCAN, with Löwdin's projections of the states", "program": "our DFT code", "known_error": "In our tests on 61 crystals, our DFT code and VASP agreed within 0.05 eV on a centre and 1 point on a share nine times in ten, but another choice of orbitals often changes a share by 10 to 60% of itself, and typically moves a centre by 0.1 eV, or by 0.3 for an early metal's d and 0.7 for a metal's p."}, "notes": ["Our DFT code projects the states on free atoms' orbitals, made orthogonal by Löwdin's method, and our own script averages over energy, so counts and shares are approximate.", "A shell's centre is the mean energy of the middle 80% of its filled states, over all its element's atoms, and its marks are the means around their 10% and 90% points. Its count includes its share of the bonds, so a formally empty shell has one too.", "Energies are from the Fermi level, and states are counted down to −12 eV, or −17 for Ba 5p, Bi 6s, Bi 6p, Sb 5s and Sb 5p. A shell may have gaps between its marks, so its centre is a mean and needn't be a level. Weight in a distant band can pull a mark far out, and the centre too.", "Densities of states are of both spins, and are converged to about 5%, except beside narrow peaks and in dips. Those at the Fermi level are averaged over about 0.1 eV, so beside a steep edge they take in its tail.", "The rest of the states lies in shells that aren't named, such as most elements' outer s, or in no orbital, as between the atoms. Most metals' empty p shells aren't projected on, so their neighbours' counts and shares take in part of that weight.", "The empty d shell of Ba is projected on for the shares, and not for the counts.", "The d shell of Ba is wide enough to take in part of the neighbours' states, so its weight at the Fermi level can be too high.", "These states are calculated without spin–orbit coupling, which would split Ba 5p, Bi 6p and Sb 5p."], "structure": {"cell": {"a": 4.725, "c": 10.602}, "sites": [["Ba", "2g", 0, 0.5, 0.2468], ["Rh", "1a", 0, 0, 0], ["Rh", "1b", 0.5, 0.5, 0], ["Rh", "2g", 0, 0.5, 0.6274], ["Bi", "1c", 0.5, 0.5, 0.5], ["Sb", "1d", 0, 0, 0.5], ["Sb", "2g", 0, 0.5, 0.8806]], "relaxed_in": "r²SCAN", "starting_structure": "a calculated one from the Alexandria database"}, "values": {"filled_shells": {"Ba 5p": {"electrons_per_atom": 6.0, "centre_eV": -13.38, "lower_mark_eV": -13.6, "upper_mark_eV": -12.2}, "Rh 4d": {"electrons_per_atom": 8.6, "centre_eV": -2.25, "lower_mark_eV": -4.0, "upper_mark_eV": -0.8}, "Bi 6s": {"electrons_per_atom": 1.7, "centre_eV": -11.27, "lower_mark_eV": -12.9, "upper_mark_eV": -5.9}, "Bi 6p": {"electrons_per_atom": 3.4, "centre_eV": -3.31, "lower_mark_eV": -6.6, "upper_mark_eV": -0.6}, "Sb 5s": {"electrons_per_atom": 1.6, "centre_eV": -9.84, "lower_mark_eV": -10.7, "upper_mark_eV": -6.1}, "Sb 5p": {"electrons_per_atom": 3.6, "centre_eV": -3.44, "lower_mark_eV": -5.2, "upper_mark_eV": -0.7}}, "states_at_the_fermi_level_per_eV_per_atom": 0.68, "mean_states_per_eV_per_atom_in_ranges_from_the_fermi_level": {"−1.5 to 0 eV": 0.72, "−0.3 to 0 eV": 0.85, "0 to 0.3 eV": 0.63, "0 to 1.5 eV": 0.47}, "shares_at_the_fermi_level_percent": {"Rh 4d": 50, "Sb 5p": 22, "Ba 5d": 14, "Bi 6p": 6, "Sb 5s": 2, "Bi 6s": 1, "the rest": 6}, "states_at_the_fermi_level_per_eV_per_atom_of_its_element": {"Ba 5d": 0.46, "Rh 4d": 0.85, "Bi 6s": 0.063, "Bi 6p": 0.4, "Sb 5s": 0.043, "Sb 5p": 0.49}}, "ground_state": {"method": "r²SCAN", "program": "our DFT code", "energy_above_hull_meV_per_atom": 40, "magnetic_order": "none"}, "notes_on_the_results": {"notes": ["Within 1.5 eV of the Fermi level the density of states, per eV and atom and averaged over about 0.1 eV, is highest (1.18) at the lower end of that range. Within 1.5 eV of the Fermi level it is lowest (0.30) at +1.20 eV."]}, "run_times": {"this_property": ["Our DFT code, r²SCAN single point with density of states, 2 runs (10 atoms, 256 k-points, 1,372-point k-mesh for the density of states): 43 to 45 s each on 16 vCPUs (AMD EPYC).", "Of these, the runs added for the analysis of the shells (methods run: r²SCAN) used 12 vCPU-minutes.", "Of these, the runs added for the analysis of the Fermi level (methods run: r²SCAN) used 11 vCPU-minutes.", "A calculation may also rest on runs that weren't added for it."]}}